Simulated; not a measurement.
{"formula": "Sr2PtAu3Al4", "space_group": "P-4m2", "property": "relaxed structure and formation energy", "method": {"name": "r²SCAN", "program": "our DFT code", "known_error": "On alloys and other crystals with few anions or none in our tests, it missed measured formation enthalpies by 0.05 eV per atom and volumes by 1.5% on average. Its competing phases and elements may have used any of our builds. Put on one zero, their energies agreed within 0.13 meV per atom in nine of ten, but about one magnetic run in fifty ended in another state."}, "notes": ["A learned potential took the relaxation's first steps, and DFT finished it. No distortion of lower symmetry was looked for, except any that an order of spins or orbitals brings, so the crystal may be unstable against one.", "The values with spin–orbit coupling rest on a further run, with no atom moved. All the others leave it out. In our tests on six compounds, our DFT code and VASP differed by 0.01 eV per atom on average in the coupling's effect on the formation energy.", "The hull is built from a list of measured and predicted phases of these elements, in the same method. Most of those were relaxed by a learned potential and then loosely by DFT, which in a few left the potential's cell as it was.", "In our tests the cohesive energies of 22 transition metals missed by 0.4 eV per atom on average, and a compound carries its elements' errors in proportion.", "The states at the Fermi level are averaged over about 0.1 eV.", "A label such as Au1 counts that element's sites, in the structure's order.", "The formation energy is relative to fcc Sr (ferromagnetic in r²SCAN, unlike the real metal; the moments lower that metal by about 8 meV per Sr atom), fcc Pt, fcc Au and fcc Al.", "Our list of phases has no other structure of this formula, so none was compared."], "structure": {"cell": {"a": 4.474, "c": 10.429}, "sites": [["Sr", "2g", 0, 0.5, 0.2454], ["Pt", "1a", 0, 0, 0], ["Au", "1b", 0.5, 0.5, 0], ["Au", "2g", 0, 0.5, 0.6321], ["Al", "1c", 0.5, 0.5, 0.5], ["Al", "1d", 0, 0, 0.5], ["Al", "2g", 0, 0.5, 0.8826]], "relaxed_in": "r²SCAN", "before_relaxation": {"source": "a calculated one from the Alexandria database", "space_group": "P-4m2", "cell": {"a": 4.477, "c": 10.627}, "sites": [["Sr", "2g", 0, 0.5, 0.2468], ["Pt", "1a", 0, 0, 0], ["Au", "1b", 0.5, 0.5, 0], ["Au", "2g", 0, 0.5, 0.634], ["Al", "1c", 0.5, 0.5, 0.5], ["Al", "1d", 0, 0, 0.5], ["Al", "2g", 0, 0.5, 0.8809]]}}, "values": {"formation_energy_eV_per_atom": -0.773, "energy_above_hull_meV_per_atom": 38, "cohesive_energy_eV_per_atom": 4.16, "band_gap_eV": 0.0, "states_at_fermi_level_per_eV_per_atom": 0.47, "unenhanced_sommerfeld_coefficient_mJ_per_K2_per_mol_of_atoms": 1.11, "density_g_per_cm3": 8.51, "volume_Å3_per_atom": 20.87, "magnetic_order": "none", "formation_energy_with_spin_orbit_eV_per_atom": -0.788, "band_gap_with_spin_orbit_eV": 0.0, "states_at_fermi_level_with_spin_orbit_per_eV_per_atom": 0.46, "dimensions_of_bonding": 3, "is_polar": false, "nearest_neighbours_Å": {"Au–Al": 2.55, "Pt–Al": 2.55, "Sr–Pt": 3.4}, "neighbours": {"Sr": "2 Pt at 3.40 Å, 6 Au (2 at 3.40 and 4 at 3.41 Å) and 8 Al (4 at 3.43 and 4 at 3.47 Å)", "Pt": "4 Al at 2.55 Å, 4 Au at 3.16 Å and 4 Sr at 3.40 Å", "Au1": "4 Al at 2.55 Å, 4 Pt at 3.16 Å and 4 Sr at 3.40 Å", "Au2": "5 Al (1 at 2.61 and 4 at 2.63 Å) and 4 Sr at 3.41 Å", "Al1 and Al2": "4 Au at 2.63 Å, 4 Al at 3.16 Å and 4 Sr at 3.47 Å [distorted cuboctahedron]", "Al3": "2 Pt at 2.55 Å, 3 Au (2 at 2.55 and 1 at 2.61 Å) and 4 Sr at 3.43 Å"}, "lowest_mixture_of_other_formulas": [{"formula": "SrAu2Al", "space_group": "Pnma", "share_of_atoms": 0.533, "formation_energy_eV_per_atom": -0.754, "structure_is_by_analogy": true}, {"formula": "Sr2Pt3Al8", "space_group": "P4_2/nmc", "share_of_atoms": 0.271, "formation_energy_eV_per_atom": -0.875, "structure_is_from": "OQMD"}, {"formula": "Sr2Pt9Al16", "space_group": "Immm", "share_of_atoms": 0.113, "formation_energy_eV_per_atom": -1.007, "structure_is_by_analogy": true}, {"formula": "SrAu2Al2", "space_group": "I4/mmm", "share_of_atoms": 0.083, "formation_energy_eV_per_atom": -0.701, "structure_is_from": "OQMD"}], "energy_above_that_mixture_meV_per_atom": 38}, "notes_on_the_results": {"notes": ["No lower state came from starting with parallel spins."]}, "run_times": {"relaxation_and_ground_state": ["The learned potential PET-MAD, first guess at the structure, which DFT may not use (10 atoms): 11 s on 4 vCPUs (AMD EPYC).", "Our DFT code, r²SCAN single point, 5 runs (10 atoms): from 15 s (192 k-points, light settings) to 29 s (432 k-points) on 4 vCPUs (AMD EPYC), summing to 1.7 min.", "Our DFT code, r²SCAN relaxation (10 atoms, 196 k-points, 5 steps): 14 s on 16 vCPUs (AMD EPYC).", "Our DFT code, r²SCAN single point with band energies (10 atoms, 256 k-points, bands at 121 k-points): 14 s on 16 vCPUs (AMD EPYC).", "Our DFT code, r²SCAN single point with density of states (10 atoms, 147 k-points, 1,176-point k-mesh for the density of states): 10 s on 16 vCPUs (AMD EPYC).", "Our DFT code, r²SCAN+SOC single point with density of states (10 atoms, 147 k-points, 1,176-point k-mesh for the density of states): 35 s on 16 vCPUs (AMD EPYC).", "Together these used 27 vCPU-minutes."]}}